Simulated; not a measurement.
{"material": "amorphous SiO₂/largely crystalline HfO₂ with an oxide layer of 75% Be and 25% Y", "family": "dipole layers between amorphous silica and largely crystalline hafnia", "design": {"dopant": "Be", "codopant": "Y", "share": 25}, "added_cations_1e14_per_cm2": {"Be": 5.44, "Y": 1.81}, "method": "Learned potentials made this structure. NEP89 quenched the two films, and PET-MAD relaxed them, and then, with every mass set to 25 u, melted the middle of the stack at 5000 K, held it at 3200 K for 4.5 ps, cooled it to 1400 K in 9 ps and then to 100 K, and relaxed it. r²SCAN at 500 eV (PAW, Γ point, dipole correction) then relaxed it for up to 12 steps, towards 0.12 eV/Å. Atoms tagged 0 stayed where the potentials put them, and those tagged 2 moved as one body. The undoped stacks' and crystalline oxides' values were calculated beforehand in the DFT code, with the same PAW files. A threshold shift is the vacuum step of a blank, which is the same stack with a layer of HfO₂, less this stack's.", "check_against_measurements": "This method missed its check: for six elements, differences between mean shifts were 0.32 V off, where 0.25 was allowed and predicting no change gives 0.44. That supports a large change's direction, and not its size. The other quantities are unchecked. No measured shift was compared for Be. Measured with Y alone, in other stacks: −0.14 V for 0.1 nm of its oxide, and −0.22 V for 0.7 nm (Zheng et al., IEEE Transactions on Electron Devices, 2022).", "limits": "There is no silicon channel, gate metal or fixed charge, and the layer was put at the interface by hand. The potentials have no explicit long-range electrostatics. PET-MAD's energies favour large dipoles more than r²SCAN's do, so it probably exaggerates differences between layers. The slab's free faces can set its gap. The melt's height is fixed by an assumed volume for each oxide, which the added thickness mostly repeats.", "note": "This is one small glass. Its step scatters from glass to glass by 0.6 to 1.2 V, depending on the layer, so only the mean of many is a prediction. A state's shares are as the DFT code divides it among the atoms, and another division would give other shares.", "zero_of_the_shifts": "The blank only adds HfO₂ to HfO₂, which should shift nothing, yet its vacuum step lies 0.26 ± 0.05 V from that of the stack with no layer, for an unknown cause. So the zero of these shifts is unsure by about that much, and those from the blank were mostly more negative than the measured ones. This layer's mean shift is negative from the blank and positive from the stack with no layer, so the calculation doesn't show which way it moves a threshold.", "threshold_shift_of_all_cells_V": {"mean": -0.084, "standard_error": 0.073, "cells": 128, "mean_from_the_stack_with_no_layer": 0.18}, "r2SCAN": {"vacuum_step_hafnia_less_silica_eV": 0.331, "slab_gap_eV": 3.767, "highest_filled_state_shares": {"Si": 0.0, "O": 0.95, "Hf": 0.05, "Y": 0.0, "Be": 0.0}, "lowest_empty_state_shares": {"Si": 0.27, "O": 0.68, "Hf": 0.02, "Y": 0.02, "Be": 0.0}, "threshold_shift_V": -2.109, "largest_force_left_eV_per_angstrom": 0.048, "dopants": {"Be": {"effective_coordination_number": 3.43, "oxygen_bond_angstrom": 1.612, "share_of_its_oxygens_on_Si": 0.16, "share_of_its_oxygens_on_Hf": 0.89}, "Y": {"effective_coordination_number": 4.08, "oxygen_bond_angstrom": 2.195, "share_of_its_oxygens_on_Si": 0.22, "share_of_its_oxygens_on_Hf": 0.78}}, "Si_O_Si_bridges": 42, "oxygens_on_one_Si": 11, "O_O_bonds": 0}, "structure_from_the_learned_potentials": {"cell_angstrom": [10.5, 10.5, 28.0], "elements": "Si O O Si O O O O O O O O O O Si O O O O Si O Si O Si O O O Si O O Si O Si Si O O O O O Si O O Si Si Si Si Si O O O O O O Si Si O O O Si Si Si Si O O O O O O Si Si O O O O O Hf O O Hf Hf O O O Hf Hf O Hf O Hf O O Hf O O O O O O O O O O Hf Hf O Hf O Hf Hf Hf O O Hf O O O O O O O O Hf O O O O O O Hf O O Hf O Hf Hf O Hf O Hf Hf Hf O O O O Y Be O Be Be O Be O Be O O Y O O Be O", "tags": "01100000110010110111111101010010011001101110101111100110110000110000011012222112121222122211122222122121112111112111221112112121122211112221212211111111111111111", "positions_angstrom": [[5.218, 5.362, 8.17], [10.124, 5.939, 14.383], [5.963, 2.55, 10.042], [4.324, 3.213, 6.281], [1.137, 1.319, 6.097], [6.629, 0.207, 6.299], [0.399, 10.289, 8.251], [4.559, 6.758, 7.611], [3.272, 3.392, 10.055], [1.151, 0.119, 12.219], [2.836, 3.386, 5.639], [2.194, 7.564, 6.827], [0.92, 8.107, 10.026], [7.838, 1.337, 8.416], [1.839, 3.83, 9.398], [8.946, 6.296, 10.113], [4.456, 1.588, 6.41], [6.861, 7.659, 10.913], [1.266, 2.272, 18.024], [8.38, 9.023, 13.294], [5.26, 5.15, 9.77], [4.155, 10.038, 9.59], [3.009, 0.5, 10.211], [4.206, 2.829, 13.215], [0.028, 6.51, 5.678], [7.158, 9.707, 12.435], [10.154, 7.907, 7.832], [0.789, 6.474, 13.468], [5.563, 3.87, 5.405], [4.366, 4.037, 7.704], [10.062, 2.772, 11.171], [4.326, 9.26, 6.458], [7.028, 4.199, 6.107], [9.176, 4.965, 9.254], [8.944, 8.989, 9.807], [3.38, 8.829, 8.823], [7.637, 2.713, 6.315], [5.022, 9.538, 10.851], [6.632, 10.119, 15.111], [1.472, 2.885, 6.375], [2.94, 7.333, 11.545], [4.903, 3.812, 12.052], [6.014, 8.736, 11.814], [0.607, 7.782, 6.509], [1.657, 6.799, 10.725], [0.201, 0.11, 6.63], [8.48, 7.725, 10.75], [3.091, 1.921, 12.447], [9.772, 3.147, 12.669], [5.48, 1.886, 13.599], [2.928, 9.769, 14.252], [1.792, 2.91, 7.967], [9.182, 0.542, 6.318], [4.83, 3.718, 10.452], [7.534, 2.408, 9.592], [9.522, 5.233, 7.728], [8.63, 2.005, 10.758], [1.057, 2.186, 10.716], [10.381, 8.952, 9.064], [7.81, 1.194, 6.815], [5.103, 0.162, 6.851], [3.623, 8.076, 7.397], [1.868, 5.503, 9.596], [0.684, 6.119, 11.87], [5.194, 0.178, 8.459], [0.514, 9.245, 5.794], [6.644, 5.122, 7.402], [0.252, 3.848, 5.902], [9.777, 5.136, 6.141], [2.139, 1.105, 11.453], [10.394, 3.973, 9.92], [8.309, 4.967, 5.419], [6.888, 7.181, 18.91], [5.592, 8.359, 20.77], [5.594, 5.64, 20.586], [2.096, 6.894, 22.168], [2.095, 5.641, 20.586], [3.735, 4.282, 18.958], [7.631, 2.941, 17.284], [5.59, 1.639, 22.159], [1.559, 1.296, 15.095], [3.841, 0.346, 22.524], [7.32, 4.848, 13.902], [7.342, 9.477, 21.056], [0.343, 4.232, 21.074], [2.09, 3.114, 20.777], [3.196, 7.9, 13.549], [7.339, 2.786, 22.594], [9.089, 1.639, 22.162], [9.092, 3.117, 20.781], [8.883, 4.171, 16.227], [3.412, 8.265, 17.322], [2.276, 5.984, 14.008], [7.342, 8.041, 22.59], [2.086, 0.39, 20.573], [9.096, 5.645, 20.592], [9.089, 0.392, 20.573], [2.094, 8.361, 20.77], [2.526, 10.091, 16.82], [0.34, 2.786, 22.595], [5.591, 0.388, 20.572], [3.747, 9.587, 18.931], [3.842, 4.229, 21.066], [2.079, 5.379, 18.293], [8.278, 8.996, 17.363], [5.17, 0.34, 17.801], [3.844, 8.042, 22.589], [2.062, 0.641, 18.533], [5.995, 8.215, 15.316], [10.324, 8.414, 17.579], [5.352, 8.932, 17.079], [2.074, 4.647, 16.408], [5.593, 6.893, 22.169], [0.507, 9.691, 18.902], [5.699, 3.672, 17.455], [7.263, 2.009, 15.366], [7.339, 0.344, 22.529], [3.846, 5.597, 22.541], [10.358, 9.554, 15.966], [0.245, 4.775, 18.882], [9.197, 10.28, 13.924], [3.843, 9.477, 21.052], [7.012, 1.002, 17.776], [3.999, 6.575, 18.171], [7.343, 5.598, 22.546], [3.896, 1.721, 18.464], [9.093, 8.364, 20.778], [9.323, 1.66, 16.899], [8.408, 0.092, 16.128], [5.593, 3.113, 20.774], [0.35, 5.598, 22.549], [2.089, 1.639, 22.161], [6.821, 6.65, 16.412], [5.808, 5.679, 18.488], [8.324, 5.793, 15.209], [4.557, 0.927, 15.934], [0.344, 9.479, 21.054], [0.338, 0.344, 22.529], [9.095, 6.896, 22.174], [0.877, 10.175, 14.187], [7.342, 4.231, 21.071], [1.563, 7.294, 17.571], [3.84, 2.787, 22.59], [0.347, 8.042, 22.588], [4.022, 7.558, 15.398], [7.561, 2.862, 13.403], [4.404, 3.149, 18.168], [7.721, 4.458, 18.818], [9.222, 5.45, 18.911], [3.056, 0.42, 15.512], [9.212, 6.695, 17.807], [5.837, 1.115, 14.991], [7.906, 7.912, 14.409], [2.746, 4.797, 14.989], [9.146, 8.067, 12.192], [3.572, 3.694, 14.375], [0.505, 2.942, 16.243], [7.933, 3.956, 9.325], [5.253, 8.124, 13.134], [7.791, 7.493, 17.749], [1.066, 8.091, 13.651]]}, "structure_after_r2SCAN": {"cell_angstrom": [10.5, 10.5, 28.0], "elements": "Si O O Si O O O O O O O O O O Si O O O O Si O Si O Si O O O Si O O Si O Si Si O O O O O Si O O Si Si Si Si Si O O O O O O Si Si O O O Si Si Si Si O O O O O O Si Si O O O O O Hf O O Hf Hf O O O Hf Hf O Hf O Hf O O Hf O O O O O O O O O O Hf Hf O Hf O Hf Hf Hf O O Hf O O O O O O O O Hf O O O O O O Hf O O Hf O Hf Hf O Hf O Hf Hf Hf O O O O Y Be O Be Be O Be O Be O O Y O O Be O", "tags": "01100000110010110111111101010010011001101110101111100110110000110000011012222112121222122211122222122121112111112111221112112121122211112221212211111111111111111", "positions_angstrom": [[5.218, 5.362, 8.17], [10.223, 5.952, 14.359], [6.046, 2.477, 10.13], [4.324, 3.213, 6.281], [1.137, 1.319, 6.097], [6.629, 0.207, 6.299], [0.399, 10.289, 8.251], [4.559, 6.758, 7.611], [3.502, 3.276, 9.966], [1.054, 0.37, 12.016], [2.836, 3.386, 5.639], [2.194, 7.564, 6.827], [0.892, 8.014, 9.98], [7.838, 1.337, 8.416], [2.046, 3.676, 9.425], [8.685, 6.384, 9.903], [4.456, 1.588, 6.41], [6.722, 7.835, 10.632], [1.365, 2.026, 17.763], [8.356, 8.956, 13.158], [5.347, 5.14, 9.756], [4.1, 10.092, 9.555], [2.92, 0.587, 10.045], [4.364, 2.794, 13.136], [0.028, 6.51, 5.678], [7.153, 9.706, 12.314], [10.154, 7.907, 7.832], [0.83, 6.411, 13.348], [5.563, 3.87, 5.405], [4.366, 4.037, 7.704], [10.092, 2.948, 11.176], [4.326, 9.26, 6.458], [7.028, 4.199, 6.107], [9.013, 4.989, 9.217], [8.927, 9.082, 9.729], [3.38, 8.829, 8.823], [7.637, 2.713, 6.315], [4.871, 9.679, 10.903], [6.712, 9.893, 14.906], [1.472, 2.885, 6.375], [2.97, 7.178, 11.357], [4.971, 3.883, 12.042], [5.963, 8.812, 11.687], [0.607, 7.782, 6.509], [1.631, 6.67, 10.63], [0.201, 0.11, 6.63], [8.344, 7.8, 10.574], [3.215, 1.929, 12.338], [9.985, 3.058, 12.736], [5.629, 1.828, 13.445], [2.987, 9.694, 13.893], [1.792, 2.91, 7.967], [9.182, 0.542, 6.318], [4.985, 3.704, 10.462], [7.585, 2.385, 9.614], [9.522, 5.233, 7.728], [8.712, 2.077, 10.778], [1.21, 2.551, 10.592], [10.381, 8.952, 9.064], [7.81, 1.194, 6.815], [5.103, 0.162, 6.851], [3.623, 8.076, 7.397], [1.883, 5.314, 9.589], [0.642, 6.034, 11.773], [5.194, 0.178, 8.459], [0.514, 9.245, 5.794], [6.644, 5.122, 7.402], [0.252, 3.848, 5.902], [9.777, 5.136, 6.141], [2.185, 1.255, 11.334], [10.098, 4.189, 10.121], [8.309, 4.967, 5.419], [7.022, 6.873, 18.662], [5.701, 8.051, 20.446], [5.702, 5.332, 20.262], [2.204, 6.587, 21.843], [2.203, 5.333, 20.262], [3.838, 4.012, 18.627], [7.736, 2.656, 17.082], [5.699, 1.331, 21.835], [1.652, 1.152, 14.894], [3.949, 0.038, 22.2], [7.464, 4.816, 13.636], [7.45, 9.169, 20.732], [0.451, 3.924, 20.749], [2.198, 2.806, 20.453], [3.257, 7.793, 13.32], [7.448, 2.479, 22.269], [9.198, 1.332, 21.837], [9.201, 2.81, 20.456], [8.867, 3.826, 15.773], [3.472, 8.024, 17.08], [2.318, 5.876, 13.817], [7.45, 7.733, 22.265], [2.194, 0.083, 20.248], [9.205, 5.338, 20.268], [9.198, 0.084, 20.248], [2.203, 8.054, 20.445], [2.586, 9.82, 16.49], [0.448, 2.478, 22.271], [5.699, 0.081, 20.247], [3.821, 9.342, 18.632], [3.951, 3.921, 20.742], [2.179, 5.14, 18.041], [8.379, 8.715, 17.144], [5.289, 0.081, 17.605], [3.952, 7.735, 22.264], [2.135, 0.377, 18.222], [6.047, 8.006, 15.115], [10.417, 8.142, 17.242], [5.445, 8.682, 16.876], [2.089, 4.471, 16.152], [5.702, 6.585, 21.844], [0.604, 9.393, 18.571], [5.808, 3.382, 17.181], [7.316, 1.701, 15.238], [7.448, 0.037, 22.204], [3.954, 5.29, 22.216], [10.436, 9.35, 15.694], [0.325, 4.502, 18.534], [9.241, 10.191, 13.73], [3.952, 9.17, 20.728], [7.146, 0.723, 17.606], [4.097, 6.33, 17.893], [7.452, 5.29, 22.222], [3.979, 1.453, 18.178], [9.202, 8.056, 20.454], [9.436, 1.426, 16.669], [8.481, -0.136, 15.953], [5.701, 2.806, 20.45], [0.459, 5.291, 22.225], [2.198, 1.331, 21.836], [6.809, 6.39, 16.177], [5.898, 5.416, 18.166], [8.407, 5.646, 15.072], [4.651, 0.674, 15.701], [0.453, 9.172, 20.73], [0.446, 0.037, 22.205], [9.204, 6.588, 21.85], [0.925, 10.103, 13.95], [7.45, 3.924, 20.747], [1.647, 7.036, 17.32], [3.949, 2.479, 22.265], [0.456, 7.734, 22.264], [4.053, 7.42, 15.153], [7.798, 2.786, 13.456], [4.49, 2.873, 17.846], [7.853, 4.2, 18.497], [9.316, 5.164, 18.594], [3.168, 0.208, 15.255], [9.271, 6.37, 17.384], [5.928, 0.906, 14.78], [7.972, 7.79, 14.256], [2.797, 4.693, 14.794], [9.045, 7.998, 12.016], [3.732, 3.618, 14.32], [0.585, 2.77, 16.022], [7.831, 3.908, 9.174], [5.3, 8.035, 12.954], [7.896, 7.228, 17.509], [1.131, 8.027, 13.413]]}, "run_times": ["melt and quench of 2 cells with the learned potential PET-MAD, 64 runs (161 atoms): 2,073 to 7,025 s each on 4 vCPUs (AMD EPYC, Intel Xeon).", "r²SCAN relaxation, 128 runs (161 atoms): 112 to 794 s each on 16 vCPUs (AMD EPYC, Intel Xeon).", "HSE06 single point, 4 runs (161 atoms): 350 to 705 s each on 16 vCPUs (AMD EPYC, Intel Xeon)."]}